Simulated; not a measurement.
{"formula": "La16Co5Ir3", "space_group": "Cm", "property": "a calculation that gave no result", "of": {"calculation": "a calculation of field gradients", "settings": {"element": "Ir", "spin_orbit": false}}, "method": {"name": "a calculation of field gradients, for the crystal as relaxed in r²SCAN", "program": "dft"}, "notes": ["The remaining notes are on the crystal's structure and ground state.", "r²SCAN puts the magnetic metals Cr, Fe and Co too low in energy beside many of their compounds, so one that has been made can seem unstable, most of all where that element is among its competing phases."], "caution": "The crystal's structure or ground state is in some doubt; see the notes after the results.", "structure": {"cell": {"a": 14.144, "b": 8.255, "c": 13.153, "beta": 90.58}, "sites": [["La", "2a", 0, 0, 0], ["La", "2a", -0.0052, 0, 0.5045], ["La", "2a", 0.1596, 0, 0.774], ["La", "2a", 0.3117, 0, 0.2796], ["La", "2a", 0.4716, 0, 0.5229], ["La", "2a", 0.5068, 0, 0.0244], ["La", "2a", 0.6517, 0, 0.7809], ["La", "2a", 0.8132, 0, 0.2657], ["La", "4b", 0.0702, 0.2443, 0.2756], ["La", "4b", 0.2314, 0.2682, 0.0176], ["La", "4b", 0.2417, 0.2304, 0.5238], ["La", "4b", 0.4127, 0.2485, 0.7745], ["Co", "2a", 0.1535, 0, 0.3977], ["Co", "2a", 0.3216, 0, 0.6623], ["Co", "2a", 0.6573, 0, 0.1605], ["Co", "4b", 0.0755, 0.2504, 0.8947], ["Ir", "2a", 0.8253, 0, 0.8908], ["Ir", "4b", 0.4005, 0.2527, 0.3918]], "relaxed_in": "r²SCAN", "starting_structure": "a calculated one from the Alexandria database"}, "ground_state": {"method": "r²SCAN", "program": "dft", "energy_above_hull_meV_per_atom": 86, "magnetic_order": "ferrimagnetic"}, "notes_on_the_results": {"notes": ["It was stopped before it finished.", "The remaining notes are on the crystal's structure and ground state.", "DFT often gives a metal weak moments that the real one lacks, so this one's may not be real."]}, "run_times": {"this_calculation": ["r²SCAN single point with electric field gradients, with its SCF unconverged (24 atoms, 120 k-points, spin-polarised, 800 eV cutoff): 2.1 h on 16 vCPUs (Intel Xeon).", "r²SCAN single point with electric field gradients, with its SCF unconverged, 2 runs (24 atoms, 256 k-points, spin-polarised, 800 eV cutoff): 2.6 to 3.0 h each on 32 vCPUs (Intel Xeon).", "r²SCAN single point with electric field gradients, out of memory (24 atoms, 256 k-points, spin-polarised, 800 eV cutoff): 3 s on 32 vCPUs (Intel Xeon).", "Together these used 212 vCPU-hours."]}}